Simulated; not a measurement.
{"formula": "K2HfBr6", "space_group": "Fm-3m", "property": "effective masses", "method": {"name": "r²SCAN+rVV10 without spin–orbit coupling or phonons, as the bare bands' conductivity masses, averaged over each edge's carriers at 300 K", "program": "The DFT code and BoltzTraP2 26.3.1", "known_error": "In our tests against HSE06 with spin–orbit coupling, r²SCAN's mean masses were 8% off for the electrons of 12 semiconductors and 13% off for the holes of nine, which were mostly too light."}, "notes": ["The distance to the next band is the least at one k-point, among the states within 0.1 eV of the edge.", "Spin–orbit coupling splits a degenerate valence top, and in our tests on nine cubic crystals made the holes' density-of-states mass 1.8 times lighter.", "The remaining notes are on the crystal's structure and ground state.", "The gap of a halide in r²SCAN+rVV10 is typically 25 to 35% too narrow, by our tests.", "With spin–orbit coupling a gap in r²SCAN+rVV10 is usually too narrow, so it needn't be nearer the real one than the gap without."], "structure": {"cell": {"a": 10.475}, "sites": [["K", "8c", 0.25, 0.25, 0.25], ["Hf", "4a", 0, 0, 0], ["Br", "24e", 0.2483, 0, 0]], "relaxed_in": "r²SCAN+rVV10", "starting_structure": "a calculated one from the Alexandria database"}, "values": {"electron_mass_mₑ": 1.6, "electron_density_of_states_mass_mₑ": 6.2, "effective_density_of_conduction_states_at_300_K_per_cm3": 3.9e+20, "conduction_bottom_at": "Γ", "distance_to_the_next_conduction_band_eV": 0.0, "hole_mass_mₑ": 1.4, "hole_density_of_states_mass_mₑ": 5.8, "effective_density_of_valence_states_at_300_K_per_cm3": 3.5e+20, "valence_top_at": "Γ", "distance_to_the_next_valence_band_eV": 0.0}, "ground_state": {"method": "r²SCAN+rVV10", "program": "dft", "energy_above_hull_meV_per_atom": 17, "magnetic_order": "none"}, "notes_on_the_results": {"notes": ["Three bands meet at the conduction bottom, to within 5 meV.", "Three bands meet at the valence top, to within 5 meV.", "The remaining notes are on the crystal's structure and ground state.", "The crystal lies 17 meV per atom above another structure of this formula, one from Alexandria in space group P2_1/c."]}, "run_times": {"this_property": ["r²SCAN+rVV10 single point with band energies, 2 runs (9 atoms, 3×3×3 k-mesh): 9 s (bands at 16 k-points) and 9 s (bands at 2 k-points) on 4 vCPUs (Intel Xeon).", "r²SCAN+rVV10 single point with band energies, 4 runs (9 atoms, 3×3×3 k-mesh): from 6 s (bands at 153 k-points) to 14 s (bands at 320 k-points) on 16 vCPUs, summing to 43 s.", "BoltzTraP2, band interpolation and Boltzmann transport (9 atoms, 9 bands, 225 irreducible k-points): 6 s on 4 vCPUs (Intel Xeon).", "Together these used 13 vCPU-minutes."]}}